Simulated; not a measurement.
{"formula": "Cs2In4O7", "space_group": "P-31m", "property": "spin–orbit splittings at the band edges", "method": {"name": "r²SCAN with spin–orbit coupling", "program": "dft", "known_error": "In our tests on 11 semiconductors with no atom heavier than tellurium, r²SCAN's split-off energies were typically 5% under the measured ones (in Carrier and Wei, arXiv:cond-mat/0403409), while its gaps are usually too narrow, and its spin splittings have had only one test against measurement (Sakano et al., arXiv:1205.3005)."}, "notes": ["The bands, and so the gap, were made self-consistent with spin–orbit coupling, with no atom moved.", "The crystal has an inversion, which with time reversal keeps every level twofold, so no band's spins are split.", "The remaining notes are on the crystal's structure and ground state.", "The gap of an oxide of Zn, Cd, In or tetravalent Sn in r²SCAN is often half the real one."], "structure": {"cell": {"a": 5.729, "c": 7.468}, "sites": [["Cs", "2c", "1/3", "2/3", 0], ["In", "2d", "1/3", "2/3", 0.5], ["In", "2e", 0, 0, 0.2764], ["O", "1a", 0, 0, 0], ["O", "6k", 0.353, 0, 0.3413]], "relaxed_in": "r²SCAN", "starting_structure": "a calculated one, made by putting other elements into a structure from the Materials Project or the Crystallography Open Database and relaxing it with the learned potential PET-OMat"}, "values": {"r²SCAN_gap_without_the_coupling_eV": 2.12, "r²SCAN_gap_with_the_coupling_eV": 2.12, "valence_top_at": "M", "conduction_bottom_at": "Γ", "valence_spin_splitting_meV": 0, "valence_spin_splitting_coefficient_α_eV_Å": 0, "conduction_spin_splitting_meV": 0, "conduction_spin_splitting_coefficient_α_eV_Å": 0}, "ground_state": {"method": "r²SCAN", "program": "dft", "energy_above_hull_meV_per_atom": 21, "magnetic_order": "none"}, "notes_on_the_results": {"notes": ["Without the coupling, neither edge is a threefold level that lies clear of the other bands, so no split-off energy is given."]}, "run_times": {"this_property": ["r²SCAN+SOC single point with band energies (13 atoms, 48 k-points, with a search for the band edges over many further k-points): 9 s on 16 vCPUs (Intel Xeon)."]}}